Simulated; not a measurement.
{"formula": "CaGa4O7", "space_group": "C2/c", "property": "point defect", "of": {"defect": "Si on Ga's site", "site": ["Ga", "8f", 0.16, 0.0852, 0.8134]}, "method": {"name": "r²SCAN supercell at one k-point, searched from several starting structures in PBEsol, corrected for its size, and set against HSE06's band edges", "program": "VASP 6.6.1, with our DFT code for the band edges and the permittivity, and pydefect 0.10.1 for the correction"}, "notes": ["Charges from +1 to −1 were calculated, in a supercell of 96 atoms whose images lie 10.7 Å apart. There, at one mean-value k-point, away from Γ, VASP relaxed eleven defect structures with PBEsol, and then, with r²SCAN, the best at each charge that the defect held. A relaxation stops, often at its first step in the second functional, once it is predicted to gain under 4 meV more in the first or 8 meV in the second, and that gain is counted. One that runs out of steps may have up to 50 meV left. The size correction (after Kumagai and Oba) uses a static permittivity of 7.0 to 15.1 by axis. Of two sites it is on the one that is lowest at a charge of +1, by 0.29 eV in PBEsol. Its other charges were started only there, and on another site its levels may differ.", "Only the nearest neighbours are listed, so longer bonds may be left out.", "The remaining notes are on the crystal's structure and ground state.", "The gap in r²SCAN is typically 20 to 30% too narrow, by our tests."], "caution": "Some of these results are doubtful; see the notes after them.", "values": {"stable_charges": null, "transition_levels": null, "formation_energy_with_fermi_level_at_valence_band_top_eV": null, "formation_energy_with_fermi_level_in_mid_gap_eV": null}, "structure": {"cell": {"a": 13.113, "b": 9.119, "c": 5.617, "beta": 104.78}, "sites": [["Ca", "4e", 0, 0.2066, 0.25], ["Ga", "8f", 0.121, 0.4365, 0.7447], ["Ga", "8f", 0.16, 0.0852, 0.8134], ["O", "4e", 0, 0.464, 0.25], ["O", "8f", 0.1136, 0.25, 0.6355], ["O", "8f", 0.1141, 0.0659, 0.0935], ["O", "8f", 0.1929, 0.4384, 0.0801]], "relaxed_in": "r²SCAN", "starting_structure": "a measured one from the Crystallography Open Database"}, "ground_state": {"method": "r²SCAN", "program": "our DFT code", "energy_above_hull_meV_per_atom": 0, "magnetic_order": "none"}, "notes_on_the_results": {"notes": ["The band edges are HSE06's, by our DFT code, 4.5 eV apart. Aligned by the mean electrostatic potential, HSE06's valence-band top lies 0.79 eV below r²SCAN's, and its conduction-band bottom 0.38 eV above r²SCAN's, whose gap is 3.30 eV with the supercell's settings. Unless it is said below, a deep level stays put while those edges move, so its depth changes by that edge's shift.", "The defect's levels aren't settled, since at a charge of −1 the whole cell rearranged. Started from the same rearrangement, the perfect supercell gains nothing that matters in PBEsol, so the rearrangement is the defect's own, and reaches too far for this cell.", "The study goes on without counting those runs of the defect, so none of the numbers below is settled. That leaves no calculated state at a charge of −1, though one there may be stable. It may lie far lower, so any formation energy below may be far too high, and any charge beyond those that were calculated is a guess. As the Fermi level rises through the gap, the defect's charge goes from +1 to 0. (+1/0) is shallow: no deeper state of its electron was found, and a hydrogen-like model with a calculated band mass of 0.37 free-electron masses binds it by roughly 0.056 eV.", "At a charge of +1, it has 4 O at 1.64 to 1.67 Å, where Ga had 4 O at 1.82 to 1.88 Å.", "Formation energy, not settled: −0.56 eV with the Fermi level in mid-gap (−2.80 eV at the valence-band top and 1.62 eV at the conduction-band bottom), under the conditions of growth that favour the defect most, with chemical potentials, counted from the elements at 0 K, of −2.98 eV for Si and −0.18 eV for Ga, in equilibrium with solid Ga₂O₃ from the Materials Project, solid GaO from our own calculations and solid Ca₃Ga₂Si₃O₁₂ from the Materials Project. Where the energy is below zero, the defect would form until it had moved the Fermi level.", "At a charge of −1 at least one starting structure didn't settle, or rearranged the whole cell, and is left out. At a charge of −1 the extra electrons spread widely from each of the search's usual starting structures that settled in PBEsol, whose conduction band lies too low. So four distorted starting structures were relaxed again at a k-point where that band lies 0.74 eV higher. The lowest structure that kept those electrons localised wasn't the best at that charge back at the usual k-point. A DX centre isn't ruled out."], "on_the_method": {"known_error": "Twenty donors' levels were 0.15 eV from measured ones on average, but the seven deeper than 0.1 eV were 0.4 off and the worst 1.4; formation energies were 0.5 eV off for Schottky and Frenkel pairs, nearly all in halides, and a like calculation of neutral oxygen vacancies was 0.8 eV off."}}, "run_times": {"this_property": ["Our DFT code, r²SCAN single point (24 atoms, 32 k-points): 11 s on 4 vCPUs (Intel Xeon 6975P-C).", "Our DFT code, HSE06 single point with band energies (24 atoms, 24 k-points, bands at 1 k-point): 82 s on 16 vCPUs (AMD EPYC).", "Our DFT code, r²SCAN single point with band energies (24 atoms, 60 k-points, bands at 4 k-points): 18 s on 4 vCPUs (Intel Xeon 6975P-C).", "Our DFT code, r²SCAN DFPT Γ-point phonons, permittivity and Born charges with their ground state (24 atoms, 32 k-points, further k-points of its own for the field's response): 77 s on 16 vCPUs (AMD EPYC).", "pydefect, finite-size charge corrections, 11 runs: 2 to 3 s each on 4 vCPUs (AMD EPYC), summing to 24 s.", "Its runs, timed or not, include those on the perfect crystal, and any on an element, but not those behind its hull of competing phases."]}}